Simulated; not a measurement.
{"fragment": "cyclo[C(C(CH2)(CH3))CHCHC(CH3)CHCH]", "formula": "C10H12", "face": "Ru(0001)", "about": "Part of a network of reactions for the thermal atomic layer deposition of Ru on itself. The slab was cut from the crystal at rev-vdW-DF2's lattice (a = 2.711, c = 4.276 Å), and is 6.4 Å thick, with its lowest 50% of atoms held. In rev-vdW-DF2's tests of this slab with Cl, CO and an adatom, a finer k-mesh than the energies' moved an energy of adsorption by up to 0.01 eV (0.5%), a wider cell (where the site was the same) by 0.01 eV (0.6%), and more held layers by 0.07 eV (3.3%), where the percentages are of those energies' mean size.", "method": "Plane-wave PAW DFT. rev-vdW-DF2 made the structures and vibrations, from starts that learned potentials proposed, and r²SCAN+rVV10, optB88-vdW and RPBE are single points on those structures. optB88-vdW is close kin to rev-vdW-DF2, so their agreement shows little, and RPBE has no dispersion, so it binds large fragments too weakly. A star marks what is adsorbed. Each fragment is alone in its cell on a clean face, where a film that grows is crowded and rough. Energies are electronic, with no zero-point energy unless they say so. The slab is Ru100, with its lowest 50 atoms held, in a cell of 1.59 nm² by 22.5 Å, with a dipole correction. Its k-mesh is 2×2 shifted for structures and 3×3 shifted for energies, which are extrapolated from a Gaussian smearing of 0.2 eV. Each energy had a search for lower electronic states. rev-vdW-DF2's also tested for a magnet, and the other methods have spin only where it found one. Free molecules and solids were relaxed in rev-vdW-DF2 too, in cells and meshes of their own, and each method has one cutoff for them and the slab. Atoms count as bonded within 1.22 times the sum of their covalent radii plus 0.1 Å, and hollows of different stacking aren't told apart. Wavenumbers are with the slab held still, so by the reduced mass the stretch of a bond to one of its atoms is too low, by up to about half where that atom is much the lighter.", "search": "The learned potential PET-MAD relaxed 112 starts, which were made by docking it at random sites. It then tried 96 changes to the lowest. Another learned potential relaxed 144 more starts. DFT relaxed 4 of the proposed structures.", "known_errors": ["Against 9 binding energies of H, O and small molecules on Ru, Rh and Ir, derived from measurements, the mean absolute error was 0.33 eV (29% of the mean size) in rev-vdW-DF2, 0.49 (43%) in r²SCAN+rVV10, 0.33 (29%) in optB88-vdW and 0.29 (25%) in RPBE. In rev-vdW-DF2, all of them were too strong. RPBE's error is mostly that of NH₃ and two alkanes, which it binds too weakly or not at all. In rev-vdW-DF2, 7 differences between them of over 0.2 eV (0.61 on average) were 25% off, and 100% had the right sign. So rev-vdW-DF2 missed our pass mark (0.2 eV and 25%, with differences under 50% off and 85% right in sign). Trends between faces are barely tested. No measured case had a halogen, a precursor or a large ligand, or was on Mo or a compound.", "A random 75 early fragments were searched again, about three times as hard and from another seed. In rev-vdW-DF2 that found a state over 0.1 eV lower (3% of a mean formation energy) in 6 of them, by at most 0.8 eV. The larger ones among them had had about 50 to 65 starts on PET-MAD, where later ones have 112."], "first_starts_that_became_something_else_on_PET-MAD": {"cyclo[C(C(CH2)(CH3))CCHC(CH3)CHCH]* + H*": 4, "cyclo[C(C(CH2)(CH3))CHCC(CH3)CHCH]* + H*": 3}, "adsorption_energy_eV": {"reaction": "cyclo[C(C(CH2)(CH3))CHCHC(CH3)CHCH](g) → cyclo[C(C(CH2)(CH3))CHCHC(CH3)CHCH]*", "rev-vdW-DF2": -3.99, "r²SCAN+rVV10": -4.58, "optB88-vdW": -3.63, "RPBE": -1.13, "range": "3.45 eV, 104% of their mean size (0.95 eV without RPBE)", "signs": "agree"}, "formation_energy_eV": {"reaction": "10 CH4(g) → cyclo[C(C(CH2)(CH3))CHCHC(CH3)CHCH]* + 14 H2(g)", "rev-vdW-DF2": 5.97, "r²SCAN+rVV10": 6.75, "optB88-vdW": 6.22, "RPBE": 10.12, "range": "4.15 eV, 57% of their mean size (0.78 eV without RPBE)", "signs": "agree"}, "desorption": {"about": "Whole, by detailed balance with an ideal gas, assuming that every collision sticks with no barrier, on 15 sites a nm². It may react sooner. The adsorbate's atoms vibrate harmonically on a rigid slab, with imaginary modes and those under 50 cm⁻¹ raised to that, which understates the entropy of what is loosely bound.", "°C": [200, 300, 400], "rev-vdW-DF2_zero_point_change_on_adsorbing_eV": -0.1, "free_energy_of_adsorption_at_10_Pa_eV": {"rev-vdW-DF2": [-2.48, -2.15, -1.82], "r²SCAN+rVV10": [-3.07, -2.73, -2.4], "optB88-vdW": [-2.12, -1.79, -1.46], "RPBE": [0.38, 0.71, 1.04]}, "log10_rate_constant_per_s": {"rev-vdW-DF2": [-22.6, -15.1, -9.8], "r²SCAN+rVV10": [-28.8, -20.2, -14.2], "optB88-vdW": [-18.8, -11.9, -7.2], "RPBE": [7.9, 10.1, 11.6], "range": [36.7, 30.3, 25.8], "range_without_RPBE": [10.0, 8.3, 7.0]}}, "in_rev-vdW-DF2": {"bonded": "C to 2 Ru; C to 1 Ru (×5)", "bonds_to_the_slab_Å": {"C1–Ru(s)": [2.25, 2.44], "C4–Ru(s)": [2.14], "C10–Ru(s)": [2.16], "C14–Ru(s)": [2.16], "C19–Ru(s)": [2.54], "C21–Ru(s)": [2.13]}, "own_bonds_Å": {"C1–C4": 1.47, "C4–C5": 1.51, "C4–C9": 1.47, "C9–C10": 1.46, "C10–C12": 1.44, "C12–C14": 1.45, "C14–C15": 1.51, "C14–C19": 1.45, "C9–C21": 1.45, "C19–C21": 1.45}, "bader_charge_e": -0.59, "bader_charges_e": {"C1": -0.25, "C4": -0.08, "C5": 0.03, "C9": -0.06, "C10": -0.12, "C12": -0.12, "C14": -0.07, "C15": 0.03, "C19": -0.12, "C21": -0.12}, "work_function_eV": {"clean": 5.29, "with_it": 4.31}, "d_band_centre_of_the_bonded_atoms_when_clean_eV": -1.46, "largest_move_of_a_slab_atom_Å": 0.1, "wavenumbers_cm-1": "73 85 96 180 188 206 233 247 253 274 297 330 351 371 454 475 492 503 541 568 630 653 679 738 749 780 846 854 881 932 951 977 985 1002 1011 1043 1057 1112 1138 1188 1233 1276 1279 1321 1339 1351 1356 1369 1388 1401 1418 1421 1427 1429 2647 2887 2893 2898 2946 2956 2959 2962 2967 2984 3048 3077", "poses_and_their_eV_above_it_on_the_structures_mesh": [["C to 2 Ru; C to 1 Ru (×5)", 0.0], ["C to 3 Ru; C to 1 Ru (×6)", 0.22], ["C to 2 Ru; H to 1 Ru; C to 1 Ru (×7)", 0.44]], "structure_Å": "C1 0.00 0.00 1.87; H2 -0.05 -1.03 2.28; H3 -0.99 0.51 2.05; C4 1.22 0.73 2.22; C5 2.26 0.02 3.05; H6 2.08 0.19 4.12; H7 2.23 -1.06 2.85; H8 3.29 0.36 2.82; C9 1.23 2.20 2.13; C10 2.49 2.93 2.18; H11 3.37 2.43 2.59; C12 2.49 4.37 2.12; H13 3.43 4.87 2.41; C14 1.28 5.15 2.20; C15 1.30 6.46 2.97; H16 2.20 7.05 2.72; H17 0.41 7.07 2.73; H18 1.30 6.26 4.06; C19 0.05 4.41 2.09; H20 -0.88 4.94 2.38; C21 -0.01 2.97 2.13; H22 -0.90 2.52 2.56; Ru(s) -1.48 0.57 0.01; Ru(s) 1.27 0.55 0.09; Ru(s) 2.66 2.92 0.03; Ru(s) 1.26 5.31 0.05; Ru(s) -0.14 2.94 0.00"}, "run_times": ["a search for a fragment's poses with the learned potential PET-MAD (122 atoms): 1,176 s on 16 vCPUs (AMD EPYC).", "relaxations with a learned potential, and not DFT (122 atoms): 21 s on one shared H100.", "rev-vdW-DF2 relaxation of a slab, 5 runs (100 to 122 atoms): 82 to 325 s each on 16 vCPUs (AMD EPYC).", "rev-vdW-DF2 single point on a slab, with a search for lower electronic states, 3 runs (100 to 122 atoms): 38 to 1,027 s each on 16 vCPUs (AMD EPYC).", "r²SCAN+rVV10 single point on a slab, with a search for lower electronic states, 2 runs (100 to 122 atoms): 295 to 528 s each on 16 vCPUs (AMD EPYC).", "optB88-vdW single point on a slab, with a search for lower electronic states, 2 runs (100 to 122 atoms): 97 to 166 s each on 16 vCPUs (AMD EPYC).", "RPBE single point on a slab, with a search for lower electronic states, 2 runs (100 to 122 atoms): 71 to 122 s each on 16 vCPUs (AMD EPYC).", "rev-vdW-DF2 force constants of an adsorbate by finite differences in the DFT code, 4 runs (122 atoms): 1,359 to 1,838 s each on 16 vCPUs (AMD EPYC)."]}